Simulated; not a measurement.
{"formula": "C17H14O6S", "space_group": "P-1", "property": "spin–orbit splittings at the band edges", "method": {"name": "r²SCAN with spin–orbit coupling", "program": "dft", "known_error": "In our tests on 11 semiconductors with no atom heavier than tellurium, r²SCAN's split-off energies were typically 5% under the measured ones (in Carrier and Wei, arXiv:cond-mat/0403409), while its gaps are usually too narrow, and its spin splittings have had only one test against measurement (Sakano et al., arXiv:1205.3005)."}, "notes": ["The bands, and so the gap, were made self-consistent with spin–orbit coupling, with no atom moved.", "The crystal has an inversion, which with time reversal keeps every level twofold, so no band's spins are split.", "Coordinates of k are in the reciprocal axes of the conventional cell.", "The remaining notes are on the crystal's structure and ground state.", "In a crystal of molecules, the gap in r²SCAN+rVV10 was typically 35 to 45% narrower than by G₀W₀ in our tests."], "values": {"r²SCAN_gap_without_the_coupling_eV": 2.84, "r²SCAN_gap_with_the_coupling_eV": 2.84, "valence_top_at": "near k = (0.17, −0.08, 0)", "conduction_bottom_at": "zone-boundary point k = (0.5, −0.5, 0.5)", "valence_spin_splitting_meV": 0, "valence_spin_splitting_coefficient_α_eV_Å": 0, "conduction_spin_splitting_meV": 0, "conduction_spin_splitting_coefficient_α_eV_Å": 0}, "structure": {"cell": {"a": 7.722, "b": 9.011, "c": 10.79, "alpha": 98.33, "beta": 93.27, "gamma": 92.82}, "sites": [["C", "2i", 0.0159, 0.2449, 0.0965], ["C", "2i", 0.0744, 0.5103, 0.8219], ["C", "2i", 0.0872, 0.5542, 0.155], ["C", "2i", 0.1117, 0.6652, 0.8542], ["C", "2i", 0.1399, 0.0599, 0.6809], ["C", "2i", 0.1775, 0.3098, 0.0772], ["C", "2i", 0.2002, 0.9625, 0.5701], ["C", "2i", 0.2129, 0.4653, 0.1046], ["C", "2i", 0.1946, 0.8106, 0.5637], ["C", "2i", 0.2739, 0.1829, 0.4601], ["C", "2i", 0.2672, 0.0283, 0.467], ["C", "2i", 0.2618, 0.713, 0.4628], ["C", "2i", 0.3349, 0.2382, 0.3568], ["C", "2i", 0.3245, 0.9315, 0.3655], ["C", "2i", 0.3554, 0.4728, 0.7495], ["C", "2i", 0.3896, 0.137, 0.2587], ["C", "2i", 0.3848, 0.9838, 0.26], ["H", "2i", 0.0116, 0.875, 0.9282], ["H", "2i", 0.0508, 0.141, 0.6527], ["H", "2i", 0.077, 0.993, 0.7437], ["H", "2i", 0.1105, 0.6749, 0.176], ["H", "2i", 0.1412, 0.7558, 0.637], ["H", "2i", 0.2385, 0.7162, 0.8432], ["H", "2i", 0.2294, 0.2607, 0.5363], ["H", "2i", 0.25, 0.1259, 0.7335], ["H", "2i", 0.3395, 0.3576, 0.3525], ["H", "2i", 0.3363, 0.5163, 0.085], ["H", "2i", 0.3471, 0.5448, 0.6765], ["H", "2i", 0.4163, 0.5349, 0.8365], ["H", "2i", 0.4301, 0.3767, 0.7187], ["H", "2i", 0.4276, 0.9068, 0.1827], ["O", "2i", 0.1863, 0.4134, 0.7708], ["O", "2i", 0.2747, 0.0457, 0.985], ["O", "2i", 0.2703, 0.5781, 0.4546], ["O", "2i", 0.3244, 0.7804, 0.365], ["O", "2i", 0.4618, 0.1948, 0.1589], ["O", "2i", 0.4605, 0.2706, 0.9569], ["S", "2i", 0.3432, 0.1959, 0.0293]], "relaxed_in": "r²SCAN+rVV10", "starting_structure": "a measured one from the Crystallography Open Database"}, "ground_state": {"method": "r²SCAN+rVV10", "program": "dft", "energy_above_hull_meV_per_atom": 247, "magnetic_order": "none"}, "notes_on_the_results": {"notes": ["Without the coupling, neither edge is a threefold level that lies clear of the other bands, so no split-off energy is given.", "The remaining notes are on the crystal's structure and ground state.", "Its volume ends 7% smaller than in the measured structure from which it began. The calculation leaves out thermal and zero-point expansion."]}, "run_times": {"this_property": ["r²SCAN single point, 2 runs (76 atoms): 20 s (18 k-points) and 32 s (60 k-points) on 16 vCPUs (Intel Xeon).", "r²SCAN single point with band energies, 3 runs (76 atoms, 18 k-points): from 23 s (bands at 15 k-points) to 59 s (bands at 65 k-points) on 16 vCPUs (Intel Xeon), summing to 2.0 min.", "r²SCAN+SOC single point with band energies (76 atoms, 18 k-points, with a search for the band edges over many further k-points): 30 s on 16 vCPUs (AMD EPYC).", "Together these used 54 vCPU-minutes."]}}